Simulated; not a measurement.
{"formula": "Na2Np2O7", "space_group": "C2/m", "property": "magnetic ground state among collinear orders", "method": {"name": "r²SCAN+U (U = 1 eV on Np)", "program": "dft", "known_error": "Our tests don't give its error for the magnetic order of a compound of Np or Pu, and it can choose the wrong order, or give one to a crystal that really has none."}, "notes": ["The moments are spins alone, and a site's is that within a sphere whose radius is about 0.4 of its atom's shortest bond.", "A label such as Np1 counts that element's sites, in the structure's order.", "The values with spin–orbit coupling rest on a further run, with no atom moved and the spins started along c. All the others leave it out. A small change in an actinide's spin doesn't show that the coupling matters little.", "The moments on neptunium are the spins alone, without the orbital moment, which opposes the spin and is usually as large or larger. The real moments on neptunium, and their order, may be quite different, or they may vanish.", "With spin–orbit coupling a gap in r²SCAN+U is usually too narrow, so it needn't be nearer the real one than the gap without."], "caution": "Some of these results are doubtful; see the notes after them.", "values": {"magnetic_order": "ferrimagnetic", "kind_of_order_is_decided_in_this_method": true, "net_moment_μB_per_formula_unit": 0.0, "site_moments_μB": {"Np1": 0.87, "Np2": -0.85, "O1": 0.04, "O2": -0.04, "O3": 0.04, "O4": -0.04}, "with_spin_orbit": {"sizes_of_spin_moments_μB": {"Np": 0.78}}, "without_it_on_the_same_k_points": {"sizes_of_spin_moments_μB": {"Np": 0.86}}, "list_of_orders": [{"order": "spins opposed in none of the Np1–Np2 pairs at 3.75 Å, all of the Np2–Np2 pairs at 3.92 Å, all of the Np1–Np2 pairs at 4.15 Å, none at 6.14 Å and none of the Np1–Np1 pairs at 6.31 Å", "energy_meV_per_magnetic_atom": -2.6}, {"order": "spins opposed in none of the Np1–Np2 pairs at 3.75 Å, all of the Np2–Np2 pairs at 3.92 Å, all of the Np1–Np2 pairs at 4.15 Å, all at 6.14 Å and all of the Np1–Np1 pairs at 6.31 Å", "energy_meV_per_magnetic_atom": -2.6}, {"order": "the ground state's order (spins opposed in all of the Np1–Np2 pairs at 3.75 Å, none of the Np2–Np2 pairs at 3.92 Å, all of the Np1–Np2 pairs at 4.15 Å, all at 6.14 Å and none of the Np1–Np1 pairs at 6.31 Å)", "energy_meV_per_magnetic_atom": -2.0}, {"order": "parallel spins", "energy_meV_per_magnetic_atom": 0}]}, "structure": {"cell": {"a": 12.628, "b": 7.764, "c": 6.874, "beta": 111.75}, "sites": [["Na", "2a", 0, 0, 0], ["Na", "2b", 0, 0.5, 0], ["Na", "4h", 0, 0.2483, 0.5], ["Np", "4e", 0.25, 0.25, 0], ["Np", "4i", 0.2588, 0, 0.5398], ["O", "4i", 0.1048, 0, 0.4483], ["O", "4i", 0.2891, 0, 0.9053], ["O", "4i", 0.4144, 0, 0.6318], ["O", "8j", 0.0949, 0.2106, 0.8891], ["O", "8j", 0.2433, 0.2971, 0.6809]], "relaxed_in": "r²SCAN+U (U = 1 eV on Np)", "starting_structure": "a guess, made by putting other elements into another crystal's structure, and relaxing or resizing it with learned potentials"}, "ground_state": {"method": "r²SCAN+U", "program": "dft", "energy_above_hull_meV_per_atom": 0}, "notes_on_the_results": {"notes": ["By their coarse meshes of k-points, the list's energies can be several meV off.", "Its opposed Np moments are equal, as in an antiferromagnet, and it counts as ferrimagnetic only because no symmetry relates their sites. Spins are opposed in all of the Np1–Np2 pairs at 3.75 Å and in none of the Np1–Np1 pairs at 3.88 Å. The pairs that O bridges at over 140° are Np–O–Np at 4.15 Å (143°), all opposed.", "No state is clearly lower than this one, of those found from 15 collinear starts. The list's distances and energies, per Np, are from rougher runs with fewer k-points, on the structure relaxed from parallel spins. With the full k-points, and relaxed only where that promised a gain, this state lies 2.0 meV per Np below parallel spins. Relaxing this order promised next to no gain, so its structure is the one to which the parallel start relaxed. The list leaves out further states, from −2.0 up.", "The electrons with a U may settle in several states, and this is the lowest that a search found in this cell."]}}